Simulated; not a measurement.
{"formula": "SiC", "space_group": "P6_3mc", "property": "point defect", "of": {"defect": "V on Si's site", "site": ["Si", "2a", 0, 0, 0]}, "method": {"name": "r²SCAN supercell at one k-point, searched from several starting structures in PBEsol, corrected for its size, and set against HSE06's band edges, with the energies of the states that are stable or nearly so from a larger supercell of 184 atoms", "program": "VASP 6.6.1, with our DFT code for the band edges and the permittivity, and pydefect 0.10.1 for the correction", "known_error": "Twenty-nine levels of Ti to Cu, nearly all in tetrahedral semiconductors, were 0.2 eV from measured ones on average, but both in gaps of over 3.5 eV were 0.8 too high; formation energies were 0.5 eV off for Schottky and Frenkel pairs, nearly all in halides, and a like calculation of neutral oxygen vacancies was 0.8 eV off; those tests had no larger supercell. This method failed a later check on 3d metals on a host atom's site, though it would have passed without the cases in Ge. It missed 8 of 35 measured levels, and we allowed at most a fifth. With each missed one put at a band edge, it was off by 19% of the gap on average, and a guess of mid-gap by 23%. That leaves out 10 more, which it hadn't been run for. Of the 19 in hosts other than Ge it missed 1, and was off by 10%, against that guess's 24%."}, "notes": ["Where V has a partly filled d or f shell, its levels are less sure, since r²SCAN misplaces such a shell.", "Only the nearest neighbours are listed, so longer bonds may be left out. An element's sites are numbered in the order in which the structure lists them. HSE06 often makes so wide a gap too narrow, by a few tenths of an eV or, in the widest, by over 2 eV, so levels may lie further from one edge or both than is given, and one just inside the true gap may be missed. The edges' error also passes into the formation energies of charged states, and of those with a shallow or localised carrier.", "The remaining notes are on the crystal's structure and ground state.", "A crystal with this formula and space group has been made, but this one began from another, predicted structure, and needn't have the same arrangement of atoms.", "The gap in r²SCAN is typically 20 to 30% too narrow, by our tests."], "caution": "Some of these results are doubtful; see the notes after them.", "values": {"host_band_gap_eV": 3.14, "stable_charges": [1, 0, -1], "transition_levels": [{"charges": "+1/0", "above_valence_band_eV": 1.48, "below_conduction_band_eV": 1.66}, {"charges": "0/-1", "above_valence_band_eV": 2.23, "below_conduction_band_eV": 0.91}], "formation_energy_with_fermi_level_at_valence_band_top_eV": {"+1": 1.26, "0": 2.74, "-1": 4.97, "-2": 8.79}, "formation_energy_with_fermi_level_in_mid_gap_eV": 2.74, "growth_for_these_energies": {"favours_the_defect": "most", "chemical_potentials_from_elements_at_0_K_eV": {"V": -1.21, "Si": -0.6}, "in_equilibrium_with": ["elemental C", "solid V₆C₅ from the Materials Project"]}, "unpaired_electrons": {"+1": 0, "0": 1, "-1": 2}, "capture_of_a_carrier": {"charge_before": 1, "captures": "electron", "zero_phonon_line_eV": 1.66, "relaxation_energy_eV": 0.35, "mean_phonon_energy_meV": 93, "huang_rhys_factor": 3.8, "classical_barrier_to_nonradiative_capture_eV": 1.22, "emission_peak_if_radiative_eV": 1.31, "emission_width_at_300_K_eV": 0.44}}, "measured": ["Measured on SiC (4H, P63mc): defect level above the valence band 1.4 eV (for V, donor).", "Measured on SiC (4H, P63mc): defect level below the conduction band 1.73 eV (single crystal, for V, donor, V4+/V5+, Si site, optical energy, optical admittance spectroscopy).", "Measured on SiC (4H, P63mc): defect level below the conduction band 0.97 eV (for V, acceptor, V4+/V3+, radiotracer DLTS).", "Measured on SiC (4H, P63mc): defect level below the conduction band 0.97 eV (for V, acceptor, V4+/V3+, approximate, radiotracer DLTS).", "Measured on SiC (4H, P63mc): defect level below the conduction band 1.73 eV (single crystal, for V, donor, V4+/V5+, optical threshold peak, n-type sample, optical admittance spectroscopy).", "Measured on SiC (4H, P63mc): defect level below the conduction band 0.8 eV (for V, acceptor, Hall effect).", "Measured on SiC (4H, P63mc): defect level below the conduction band 0.8 eV (single crystal, for V, acceptor, substitutional on Si site, temperature-dependent resistivity).", "Measured on SiC (4H, P63mc): defect level below the conduction band 1.42 eV (for V, donor, V5+/V4+, Hall effect).", "Measured on SiC (4H, P63mc): defect level below the conduction band 0.97 eV (for V, acceptor, substitutional isolated vanadium)."], "structure": {"cell": {"a": 3.078, "c": 10.076}, "sites": [["Si", "2a", 0, 0, 0], ["Si", "2b", "1/3", "2/3", 0.2501], ["C", "2a", 0, 0, 0.1874], ["C", "2b", "1/3", "2/3", 0.4381]], "relaxed_in": "r²SCAN", "starting_structure": "a calculated one from the Alexandria database"}, "ground_state": {"method": "r²SCAN", "program": "our DFT code", "energy_above_hull_meV_per_atom": 0, "magnetic_order": "none"}, "notes_on_the_results": {"notes": ["Charges from +1 to −3 were calculated, in a supercell of 96 atoms whose images lie 10.1 Å apart. There, at one mean-value k-point, away from Γ, VASP relaxed 46 defect structures with PBEsol, and then, with r²SCAN, the best at each charge that the defect held. A relaxation stops, often at its first step in the second functional, once it is predicted to gain under 4 meV more in the first or 8 meV in the second, and that gain is counted. One that runs out of steps may have up to 50 meV left. The size correction (after Kumagai and Oba) uses a static permittivity of 9.8 to 10.4 by axis. Each of two sites of Si had its own search through the charges. The numbers here are for the site Si1, on which the defect costs least in r²SCAN, to within 0.05 eV, at a charge of 0.", "Aligned by the mean electrostatic potential, HSE06's valence-band top lies 0.49 eV below r²SCAN's, and its conduction-band bottom 0.04 eV above r²SCAN's, whose gap is 2.61 eV with the supercell's settings. Unless it is said below, a deep level stays put while those edges move, so its depth changes by that edge's shift.", "With r²SCAN, VASP also relaxed the states that are stable or nearly so in a larger supercell, of 184 atoms whose images lie 13.0 Å apart, and corrected them likewise. That changed their energies by −0.04 eV at +1, −0.03 eV at 0 and −0.05 eV at −1. The results include those changes, while the structures, the relaxation that follows a capture and any other state's energy are the first cell's. Counting from the valence-band top, the first cell alone gave (+1/0) at 1.47 eV; (0/−1) at 2.25 eV.", "At a charge of +1, it has 4 C at 1.92 Å, where Si had 4 C at 1.88 Å. At a charge of 0, with one unpaired electron and 86% of the atoms' spin on one V, it has 4 C at 1.96 to 1.99 Å, where Si had 4 C at 1.88 Å. At a charge of −1, with two unpaired electrons and 90% of the atoms' spin on one V, it has 4 C at 2.02 to 2.06 Å, where Si had 4 C at 1.88 Å.", "At a charge of +1 the defect can capture an electron from the conduction-band bottom, which frees 1.66 eV. The atoms then move, by 0.7 amu^½ Å in mass-weighted distance, and give 0.35 eV to phonons, so the emission peaks at 1.31 eV. Of that relaxation, 0.10 eV is the correction for the cell's size, mostly for the ions' polarisation beyond it. The motion and its forces are only those within the cell. By the forces that set off that motion, the phonons' mean energy is 93 meV, and so the Huang–Rhys factor is 3.8. That makes the band 0.43 eV wide at half its height in the cold, and 0.44 eV at 300 K. The two states' parabolas cross 1.2 eV up, which is the classical barrier to capture without light. Any error in HSE06's gap passes into these energies. Stiff modes rule the phonons' mean energy, so the Huang–Rhys factor is a lower bound. This isn't the light of a transition within V's own d or f shells, which wasn't calculated. In our tests in GaN, this method's emission peaks were 0.15 to 0.9 eV too low.", "The levels on the other site are only for information, and are from r²SCAN's energies in the first supercell, counted from HSE06's valence-band top. On Si2 it costs 0.06 eV more in mid-gap, and has (+1/0) at 1.52 eV; (0/−1) at 2.24 eV.", "With the Fermi level at the valence-band top, the formation energy is 14.15 eV at a charge of −3. By these runs that charge is never stable, and in a larger cell the defect may not keep it.", "The remaining notes are on the crystal's structure and ground state.", "Another structure of this formula is level with the crystal within the error of its estimate. The estimate rests on a stored DFT result in VASP's r²SCAN, shifted by a fit to the scale of our DFT code's r²SCAN. Only the shift depends on a structure that a learned potential relaxed."]}, "run_times": {"this_property": ["Our DFT code, r²SCAN single point (8 atoms, 192 k-points): 10 s on 4 vCPUs (Intel Xeon).", "Our DFT code, HSE06 single point with band energies (8 atoms, 192 k-points, bands at 2 k-points): 10 s on 16 vCPUs (Intel Xeon).", "Our DFT code, r²SCAN single point with band energies (8 atoms, 300 k-points, bands at 4 k-points): 7 s on 4 vCPUs (Intel Xeon).", "Our DFT code, r²SCAN DFPT Γ-point phonons, permittivity and Born charges with their ground state (8 atoms, 192 k-points, 192-point k-mesh for the density and further k-points of its own for the field's response): 13 s on 16 vCPUs (Intel Xeon).", "pydefect, finite-size charge corrections, 51 runs: 2 to 3 s each on 4 vCPUs (AMD EPYC), summing to 1.8 min.", "Its runs, timed or not, include those on the perfect crystal, and any on an element, but not those behind its hull of competing phases."]}}